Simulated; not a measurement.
{"formula": "Tl2VF6", "space_group": "C2/m", "property": "electric field gradients and quadrupole couplings", "method": {"name": "r²SCAN+U (U = 1 eV on V)", "program": "dft", "known_error": "In our tests on 74 crystals, none a known magnet or with a U, 83 quadrupole couplings lay typically 10% from the measured ones, but small ones can be far off, and in four salts with nearly degenerate d orbitals Fe's Mössbauer splittings were mostly 1.6 to 3 times too large."}, "notes": ["The gradients are for atoms at rest. Vzz is the tensor's principal value of largest size. A coupling is the size of eQVzz/h, for the isotope's tabulated quadrupole moment Q (Stone, IAEA, INDC(NDS)-0833, 2021). A site's number counts its element's sites in the structure's order.", "Spin–orbit coupling is left out, which can move the gradients at and beside Tl. In our tests it moved some heavy elements' by next to nothing, and Bi's in Bi₂Se₃ by over half.", "We haven't compared a gradient at Tl with measurement, so the known error doesn't cover it.", "The gradients are those of the magnetic state, whose order, uneven filling of the orbitals or slight distortion can give a site a gradient or an asymmetry that the structure's symmetry forbids. Where it makes a site's atoms differ, the largest is given. An NQR line leaves out the hyperfine field of that order, which would split it.", "The remaining notes are on the crystal's structure and ground state.", "In our tests on five chlorides and bromides, the gap in r²SCAN with a U was up to 1.5 eV too narrow. We have tested no fluoride, whose gap may be several eV too narrow.", "r²SCAN+U can choose the wrong magnetic order, or give one to a crystal that really has none.", "A U can give moments to a compound with one d electron that really has none, as it does the metal SrVO₃, and VO₂, whose ions really pair."], "caution": "Some of these results are doubtful; see the notes after them.", "values": {"sites": {"Tl": {"Vzz_1e21_V_per_m2": -1.59, "asymmetry": 0.91}, "V": {"Vzz_1e21_V_per_m2": 8.73, "asymmetry": 0.14, "Vzz_axis": "at 13° to its shortest bond (to F)", "isotope": "51V", "quadrupole_coupling_size_MHz": 11.0, "highest_NQR_line_MHz": 2.35}, "F1": {"Vzz_1e21_V_per_m2": 5.67, "asymmetry": 0.3}, "F2": {"Vzz_1e21_V_per_m2": 7.04, "asymmetry": 0.63}}}, "structure": {"cell": {"a": 10.049, "b": 5.974, "c": 4.767, "beta": 90}, "sites": [["Tl", "4i", 0.3379, 0, 0.6977], ["V", "2a", 0, 0, 0], ["F", "4i", 0.1429, 0, 0.2314], ["F", "8j", 0.084, 0.2261, 0.7923]], "relaxed_in": "r²SCAN+U (U = 1 eV on V)", "starting_structure": "a calculated one from the Open Quantum Materials Database"}, "ground_state": {"method": "r²SCAN+U", "program": "dft", "energy_above_hull_meV_per_atom": 0, "magnetic_order": "ferromagnetic", "kind_of_order_is_decided_in_this_method": false}, "notes_on_the_results": {"notes": ["By Löwdin's projections, V's d orbitals hold 2.93 electrons, and dxy + dx²−y² − (dxz + dyz)/2 − dz² is +0.67, with z along the axis of Vzz. These counts move charge from anions to cations, so they compare only between sites with like neighbours, and to about 0.03 electron. A positive imbalance makes Vzz more positive, but uneven p orbitals, which aren't counted, often outweigh it.", "Where the asymmetry is near 1, Vzz's sign and axis say little.", "The remaining notes are on the crystal's structure and ground state.", "The magnetic order is undecided, since the lowest states are too close to rank with confidence.", "The gap depends on the order: in r²SCAN+U and on the same k-points, another state, with opposed spins and no net moment, has a gap that is 0.10 eV wider.", "The electrons with a U may settle in several states, and this is the lowest that a search found in this cell."]}, "run_times": {"this_property": ["r²SCAN+U single point with electric field gradients (9 atoms, 256 k-points, spin-polarised): 18 s on 16 vCPUs (Intel Xeon).", "r²SCAN+U single point (9 atoms, 256 k-points, spin-polarised): 18 s on 16 vCPUs (Intel Xeon).", "Together these used 9.6 vCPU-minutes."]}}